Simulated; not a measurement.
{"formula": "C11H14ClN3O", "space_group": "P2_1", "property": "band gap", "method": {"name": "HSE06, without phonons or spin–orbit coupling, but for the values that name the coupling", "program": "dft", "known_error": "In our tests on crystals of molecules or rare-gas atoms, HSE06's gap was 2 to 4.6 eV narrower than our G₀W₀'s and 3.8 narrower than one measured band gap, though 0.3 above one edge of absorption."}, "notes": ["HSE06's band edges were sought on its k-mesh, at points where the ground state's bands lie at or near their edges, and where its own levels pointed to a narrower gap. So a place that symmetry doesn't fix is usually taken from those bands, and is only rough.", "Coordinates of k are in the reciprocal axes of the conventional cell."], "caution": "The crystal's structure or ground state is in some doubt; see the notes after the results.", "values": {"band_gap_eV": 4.14, "gap_type": "direct", "valence_top_at": "near k = (0.01, 0.46, 0.1)", "conduction_bottom_at": "near k = (0.01, 0.46, 0.1)", "least_direct_gap_eV": 4.14, "band_gap_with_spin_orbit_eV": 4.14}, "structure": {"cell": {"a": 7.446, "b": 5.2, "c": 14.279, "beta": 102.22}, "sites": [["C", "2a", -0.0148, 0.0183, 0.3361], ["C", "2a", 0.0109, 0.2373, 0.3969], ["C", "2a", 0.1377, 0.8703, 0.3273], ["C", "2a", 0.1838, 0.3124, 0.448], ["C", "2a", 0.2075, 0.5, 0.7049], ["C", "2a", 0.2973, 0.2928, 0.771], ["C", "2a", 0.2891, 0.7032, 0.6684], ["C", "2a", 0.3671, 0.3675, 0.8763], ["C", "2a", 0.3094, 0.9452, 0.3775], ["C", "2a", 0.3326, 0.1633, 0.437], ["C", "2a", 0.5164, 0.5711, 0.89], ["H", "2a", 0.1118, 0.3204, 0.9098], ["H", "2a", 0.1621, 0.6351, 0.8952], ["H", "2a", 0.1218, 0.7015, 0.2816], ["H", "2a", 0.2598, 0.4752, 0.9934], ["H", "2a", 0.1843, 0.9988, 0.5688], ["H", "2a", 0.2016, 0.1332, 0.77], ["H", "2a", 0.2015, 0.4822, 0.493], ["H", "2a", 0.2212, 0.128, 0.123], ["H", "2a", 0.2929, 0.8081, 0.1376], ["H", "2a", 0.4209, 0.1934, 0.9144], ["H", "2a", 0.4162, 0.2133, 0.7473], ["H", "2a", 0.4322, 0.7572, 0.6811], ["H", "2a", 0.4293, 0.834, 0.3708], ["H", "2a", 0.4696, 0.2167, 0.4747], ["O", "2a", 0.4855, 0.7934, 0.9133], ["N", "2a", 0.2156, 0.4586, 0.9205], ["N", "2a", 0.1587, 0.8451, 0.6075], ["N", "2a", 0.3228, -0.0056, 0.1267], ["Cl", "2a", 0.0428, 0.473, 0.1137]], "relaxed_in": "r²SCAN+rVV10", "starting_structure": "a measured one from the Crystallography Open Database"}, "ground_state": {"method": "r²SCAN+rVV10", "program": "dft", "energy_above_hull_meV_per_atom": 136, "band_gap_eV": 3.43, "magnetic_order": "none"}, "notes_on_the_results": {"notes": ["The valence bands are as high at the zone-boundary point k = (0, 0.5, 0.5), to within 0.01 eV.", "The conduction bands are as low at a point near k = (0, 0.44, 0.5), to within 0.01 eV.", "Spin–orbit coupling doesn't change the gap in r²SCAN on this structure, and so is taken not to change HSE06's.", "The remaining notes are on the crystal's structure and ground state.", "The crystal's relaxation moved far from the starting structure.", "Its volume ends 7% smaller than in the measured structure from which it began. The calculation leaves out thermal and zero-point expansion."]}, "run_times": {"this_property": ["HSE06 single point with band energies (60 atoms, 12 k-points, bands at 8 k-points): 31 s on 16 vCPUs (AMD EPYC).", "r²SCAN single point, 2 runs (60 atoms): 9 s (18 k-points) and 53 s (80 k-points) on 16 vCPUs (Intel Xeon).", "r²SCAN single point with band energies, 3 runs (60 atoms, 18 k-points): from 9 s (bands at 11 k-points) to 18 s (bands at 16 k-points) on 16 vCPUs, summing to 45 s.", "r²SCAN+SOC single point with band energies (60 atoms, 18 k-points, with a search for the band edges over many further k-points): 3.0 min on 16 vCPUs (Intel Xeon).", "Together these used 85 vCPU-minutes.", "Of these, the runs added for a study of the band edges with spin–orbit coupling (methods run: r²SCAN, r²SCAN+SOC) used 77 vCPU-minutes.", "A calculation may also rest on runs that weren't added for it."]}}